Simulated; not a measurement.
{"formula": "Ta4FeRu3", "space_group": "I4/mmm", "property": "magnetic ground state among collinear orders", "method": {"name": "r²SCAN", "program": "dft", "known_error": "On metals of V to Ni other than oxides and halides in our tests, it told rightly whether a magnet has a net moment or is an antiferromagnet in 82 of 96, made strong magnets' net moments 14% too large on average, and gave moments to 13 of 22 that have no magnetic order. Its competing phases and elements may have used any of our builds. Put on one zero, their energies agreed within 0.13 meV per atom in nine of ten, but about one magnetic run in fifty ended in another state."}, "notes": ["The moments are spins alone, and a site's is that within a sphere whose radius is about 0.4 of its atom's shortest bond.", "A label such as Ru1 counts that element's sites, in the structure's order.", "The values with spin–orbit coupling rest on a further run, with no atom moved and the spins started along c. All the others leave it out.", "The polarisation is averaged over about 0.1 eV.", "Moments that are too large can reverse the polarisation's sign, as they do in iron.", "r²SCAN puts the magnetic metals Cr, Fe and Co too low in energy beside many of their compounds, so one that has been made can seem unstable, most of all where that element is among its competing phases.", "In our tests r²SCAN made most magnetic metals' net moments too large, a few by over half. A weak moment can be several times too large, and even a large one may not be real."], "caution": "Some of these results are doubtful; see the notes after them.", "structure": {"cell": {"a": 4.421, "c": 12.651}, "sites": [["Ta", "8g", 0, 0.5, 0.1216], ["Fe", "2a", 0, 0, 0], ["Ru", "2b", 0, 0, 0.5], ["Ru", "4e", 0, 0, 0.2514]], "relaxed_in": "r²SCAN", "starting_structure": "a calculated one from the Alexandria database"}, "values": {"magnetic_order": "ferromagnetic", "kind_of_order_is_decided_in_this_method": false, "net_moment_μB_per_formula_unit": 2.38, "magnetisation_T": 0.22, "site_moments_μB": {"Fe": 2.15, "Ru1": 0.29, "Ru2": 0.13}, "spin_polarisation_at_fermi_level_percent": 42, "with_spin_orbit": {"sizes_of_spin_moments_μB": {"Fe": 2.18, "Ru": {"from": 0.14, "to": 0.31}}, "net_spin_moment_μB_per_formula_unit": 2.56}, "without_it_on_the_same_k_points": {"sizes_of_spin_moments_μB": {"Fe": 2.17, "Ru": {"from": 0.15, "to": 0.31}}, "net_spin_moment_μB_per_formula_unit": 2.56}, "list_of_orders": [{"order": "parallel spins", "energy_meV_per_magnetic_atom": 0}, {"order": "spins opposed in half of the Fe–Fe pairs at 4.43 Å and half at 7.05 Å", "energy_meV_per_magnetic_atom": 3.9}, {"order": "spins opposed in 3/4 of the Fe–Fe pairs at 4.43 Å and half at 7.05 Å", "energy_meV_per_magnetic_atom": 7.0}, {"order": "spins opposed in none of the Fe–Fe pairs at 4.43 Å and all at 7.05 Å", "energy_meV_per_magnetic_atom": 11.3}, {"order": "spins opposed in all of the Fe–Fe pairs at 4.43 Å and half at 7.05 Å", "energy_meV_per_magnetic_atom": 14.6}]}, "ground_state": {"method": "r²SCAN", "program": "dft", "energy_above_hull_meV_per_atom": 44}, "notes_on_the_results": {"notes": ["By their coarse meshes of k-points, the list's energies can be several meV off.", "The magnetic order is undecided, since the lowest states are too close to rank with confidence. One of them has opposed spins and no net moment, and the values are for another.", "This is the lowest state found from ten collinear starts. The list's distances and energies, per Fe, are from rougher runs with fewer k-points, on the structure relaxed from parallel spins. With the two compared states relaxed and with the full k-points, the best other state lies 3.8 meV per Fe higher. The list leaves out the state without moments, which lies at +959.", "By our own fit to the orders' energies, the couplings compete. So a non-collinear order, which this search leaves out, may be lower."]}}